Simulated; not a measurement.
{"formula": "K2Ag2TeO6", "space_group": "C2/m", "property": "orbital make-up of the electronic states", "method": {"name": "r²SCAN, with Löwdin's projections of the states", "program": "our DFT code", "known_error": "In our tests on 61 crystals, our DFT code and VASP agreed within 0.05 eV on a centre and 1 point on a share nine times in ten, but another choice of orbitals often changes a share by 10 to 60% of itself, and typically moves a centre by 0.1 eV, or by 0.3 for an early metal's d and 0.7 for a metal's p."}, "notes": ["Our DFT code projects the states on free atoms' orbitals, made orthogonal by Löwdin's method, and our own script averages over energy, so counts and shares are approximate.", "A shell's centre is the mean energy of the middle 80% of its filled states, over all its element's atoms, and its marks are the means around their 10% and 90% points. Its count includes its share of the bonds, so a formally empty shell has one too.", "What a shell has below the lowest energy that is counted, as in the 2s bands of N, O and F, is left out, so its count can be short.", "Energies are from the valence-band top, and states are counted down to −12 eV, or −17 for K 3p and Te 5s. A shell may have gaps between its marks, so its centre is a mean and needn't be a level. Weight in a distant band can pull a mark far out, and the centre too.", "The shares of the highest filled and the lowest empty state are means over any states that are degenerate with them. Those within 0.3 eV can differ, since a flatter band nearby can outweigh that state.", "The rest of the states lies in shells that aren't named, such as most elements' outer s, or in no orbital, as between the atoms. Most metals' empty p shells aren't projected on, so their neighbours' counts and shares take in part of that weight.", "These states are calculated without spin–orbit coupling, which would split Te 5p.", "The remaining notes are on the crystal's structure and ground state.", "r²SCAN can choose the wrong magnetic order, or give one to a crystal that really has none."], "caution": "The crystal's structure or ground state is in some doubt; see the notes after the results.", "values": {"filled_shells": {"K 3p": {"electrons_per_atom": 6.0, "centre_eV": -12.56, "lower_mark_eV": -12.9, "upper_mark_eV": -12.4}, "Ag 4d": {"electrons_per_atom": 9.5, "centre_eV": -3.04, "lower_mark_eV": -4.8, "upper_mark_eV": -1.0}, "Te 5s": {"electrons_per_atom": 0.7, "centre_eV": -9.61, "lower_mark_eV": -9.8, "upper_mark_eV": -9.0}, "Te 5p": {"electrons_per_atom": 1.2, "centre_eV": -5.68, "lower_mark_eV": -6.2, "upper_mark_eV": -3.1}, "O 2p": {"electrons_per_atom": 5.0, "centre_eV": -2.92, "lower_mark_eV": -5.7, "upper_mark_eV": -0.8}}, "shares_within_0.3_eV_of_the_valence_band_top_percent": {"O 2p": 63, "Ag 4d": 34, "Te 5p": 1, "the rest": 3}, "shares_within_0.3_eV_of_the_conduction_band_bottom_percent": {"O 2p": 57, "Ag 4d": 39, "Te 5p": 1, "the rest": 3}, "shares_of_the_highest_filled_state_percent": {"O 2p": 63, "Ag 4d": 34, "the rest": 3}, "shares_of_the_lowest_empty_state_percent": {"O 2p": 55, "Ag 4d": 39, "Te 5p": 1, "the rest": 4}}, "structure": {"cell": {"a": 6.108, "b": 9.359, "c": 6.654, "beta": 113.81}, "sites": [["K", "4g", 0, 0.1846, 0], ["Ag", "4h", 0, 0.3327, 0.5], ["Te", "2c", 0, 0, 0.5], ["O", "4i", 0.223, 0, 0.3482], ["O", "8j", 0.1865, 0.148, 0.6951]], "relaxed_in": "r²SCAN", "starting_structure": "a calculated one, made by putting other elements into a structure from the Materials Project or the Crystallography Open Database and relaxing it with the learned potential PET-OMat"}, "ground_state": {"method": "r²SCAN", "program": "our DFT code", "energy_above_hull_meV_per_atom": 19, "magnetic_order": "antiferromagnetic"}, "notes_on_the_results": {"notes": ["The highest energy at which K 3p holds most of the states is −12.27 eV, and the next band begins 2.45 eV above that.", "The remaining notes are on the crystal's structure and ground state.", "Without a U, the gap in r²SCAN of a compound with moments on an open d shell can be several times too narrow."]}, "run_times": {"this_property": ["Our DFT code, r²SCAN single point with density of states (22 atoms, 90 k-points, 540-point k-mesh for the density of states, spin-polarised): 3.0 min on 16 vCPUs (Intel Xeon)."]}}